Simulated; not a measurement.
{"formula": "V3Cr2Co", "space_group": "P4/mmm", "property": "magnetocrystalline anisotropy and orbital moments", "method": {"name": "r²SCAN with spin–orbit coupling, in the projected form, by second variation, summed by tetrahedra", "program": "dft", "known_error": "On 20 ferromagnetic metals in our tests, given their measured structures and orders, it had the measured easy direction for 16 and the anisotropy constant within a factor of two for 10, but another order can reverse its sign. r²SCAN has no unique form for spins that can tilt. On 60 random magnets with small cells, in the DFT code but with smearing, older PAW data and coarser k-meshes, the spin–orbit part in its multicollinear form, which we trust less, differed from the projected form's by a median of 21%, and had the other sign for 6. In the projected form, second variation came within 10% of self-consistent runs for 56 of the 58 of those that had both."}, "notes": ["The anisotropy is for 0 K, and includes the dipolar energy. We haven't tested the orbital moments against measurements.", "The remaining notes are on the crystal's structure and ground state.", "r²SCAN puts the magnetic metals Cr, Fe and Co too low in energy beside many of their compounds, so one that has been made can seem unstable, most of all where that element is among its competing phases.", "r²SCAN can give a metal moments that are too large, or that the real one lacks, and can choose the wrong order."], "caution": "Some of these results are doubtful; see the notes after them.", "values": {"anisotropy_constant_MJ_per_m3": -0.15, "anisotropy_energy_meV_per_magnetic_atom": -0.011, "easy_plane_at_right_angles_to": "c", "direction_is_clear_of_the_k_point_error": true, "spin_magnetisation_T": 0.07, "orbital_moments_μB": {"spins along c": {"V1": -0.015, "V2": -0.004, "Cr": -0.007, "Co": 0.034}, "spins along a": {"V1": -0.013, "V2": -0.004, "Cr": -0.006, "Co": 0.031}}}, "structure": {"cell": {"a": 2.921, "c": 8.68}, "sites": [["V", "1a", 0, 0, 0], ["V", "2g", 0, 0, 0.3346], ["Cr", "2h", 0.5, 0.5, 0.1696], ["Co", "1d", 0.5, 0.5, 0.5]], "relaxed_in": "r²SCAN", "starting_structure": "a calculated one from the Alexandria database"}, "ground_state": {"method": "r²SCAN", "program": "dft", "energy_above_hull_meV_per_atom": 63, "magnetic_order": "ferrimagnetic"}, "notes_on_the_results": {"notes": ["In the calculated order, spins are opposed in all of the Cr–V2 pairs at 2.51 Å and in none of the Co–V2 pairs at 2.52 Å. An element's sites are numbered as they come in the structure. The real crystal's pattern can be another.", "Spin–orbit coupling is added to the collinear state by second variation. In r²SCAN the spin moments within atomic spheres are V1 1.00, V2 0.64, Cr −1.49, Co 1.17 μB. The magnetic atoms are taken to be those of V1, V2, Cr and Co.", "The spins lie in the plane at right angles to c. Along c they cost 0.0114 meV per magnetic atom more, so K = −0.147 MJ/m³, to within about 0.008 from the k-points and how they are summed.", "In meV per magnetic atom, the energy along a less that along c is made of −0.0017 from spin–orbit coupling in second variation with smearing, +0.0005 from removing the smearing and −0.0102 from the dipolar fields between the atoms (without a sample's shape). Half the change in each element's spin–orbit energy is V +0.0052, Cr −0.0010, Co −0.0058. That splits what two elements cause together equally between them, and would add up to the first part if second order were exact.", "Orbital moments are means over a site's atoms, projected on orthogonalised (Löwdin) atomic orbitals, in second variation, and positive where parallel to the atom's spin.", "The anisotropy field 2|K|/M would be 5.6 T, but no field, magnetic hardness or energy product is given as a value where μ₀M is under 0.2 T.", "The elements' parts nearly cancel, so second variation may be far off a self-consistent result.", "The dipolar part is summed over the spin density of the run without spin–orbit coupling. It leaves out each atom's field on itself, taking an atom to be all the points that lie nearest to it. With touching spheres as the atoms, it would be −0.0100 meV per magnetic atom, in place of −0.0102.", "In its projected form, r²SCAN sees the spin density only along the direction that is being tested, so a tilt of the spins away from that direction has no exchange field.", "The finest k-mesh has 3,888 points. The directions' energies are summed on it by tetrahedra, which have no smearing but converge more slowly with the k-mesh. The density, the spin and orbital moments and the elements' shares have a Gaussian smearing of 0.1 eV. The PAW data and the cutoff, of 561 eV, are the defaults of the DFT code."]}, "run_times": {"this_property": ["r²SCAN single point (6 atoms, 486 k-points, spin-polarised): 15 s on 4 vCPUs (Intel Xeon).", "NumPy and SciPy, dipolar sum over the spin density: 3 s on 4 vCPUs (Intel Xeon).", "r²SCAN single point with force-theorem magnetic anisotropy, continued from the converged state (6 atoms, 486 k-points, 3,888-point k-mesh for the non-self-consistent bands, spin-polarised): 2.0 min on 4 vCPUs (Intel Xeon).", "Together these used 9.1 vCPU-minutes."]}}